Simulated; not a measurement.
{"formula": "CuU3O10", "space_group": "P-1", "property": "relaxed structure and formation energy", "method": {"name": "r²SCAN+U (U = 3 eV on Cu)", "program": "dft", "known_error": "On oxides, oxysalts and halides of mono- and divalent Cu in our tests, each left out of the fit of its elements' energies, it missed measured formation enthalpies by 0.02 eV per atom on average."}, "notes": ["A learned potential took the relaxation's first steps, and DFT finished it. No distortion of lower symmetry was looked for, except any that an order of spins or orbitals brings, so the crystal may be unstable against one.", "The values with spin–orbit coupling rest on a further run, with no atom moved and the spins started along c. All the others leave it out. With Pa to Cm we haven't tested the coupling's effect on the formation energy, which can differ much between functionals.", "The hull is built from a list of measured and predicted phases of these elements, in the same method. Most of those were relaxed by a learned potential and then loosely by DFT, which in a few left the potential's cell as it was.", "The energies of the metals with a U, and of O₂, F₂ and Cl₂, each have a shift that is fitted to measured formation enthalpies.", "A label such as U1 counts that element's sites, in the structure's order.", "The formation energy is relative to Cu's fitted energy, α-U and O₂'s fitted energy.", "Our list of phases has no other structure of this formula, so none was compared.", "Uranium has no stable isotope, so this crystal is radioactive.", "Its gap is called direct or indirect in the zone of the magnetic cell, which is twice as large as the crystal's primitive cell and folds its bands.", "In our tests on ten oxides and oxychlorides of divalent Cu, the gap in r²SCAN with a U missed measured ones by 0.4 eV on average, and was from 1.0 too narrow to 0.4 too wide.", "With spin–orbit coupling a gap in r²SCAN+U is usually too narrow, so it needn't be nearer the real one than the gap without.", "r²SCAN+U can choose the wrong magnetic order, or give one to a crystal that really has none."], "caution": "Some of these results are doubtful; see the notes after them.", "structure": {"cell": {"a": 5.609, "b": 5.625, "c": 7.596, "alpha": 70.97, "beta": 70, "gamma": 70.7}, "sites": [["Cu", "1a", 0, 0, 0], ["U", "1b", 0, 0, 0.5], ["U", "2i", 0.4553, 0.5437, 0.7699], ["O", "2i", 0.0832, 0.9265, 0.7479], ["O", "2i", 0.2392, 0.3293, 0.8616], ["O", "2i", 0.2911, 0.6875, 0.4681], ["O", "2i", 0.3136, 0.2356, 0.352], ["O", "2i", 0.3073, 0.7011, 0.0356]], "relaxed_in": "r²SCAN+U (U = 3 eV on Cu)", "before_relaxation": {"source": "a calculated one from the Materials Project", "space_group": "P-1", "cell": {"a": 5.633, "b": 5.67, "c": 7.607, "alpha": 71.08, "beta": 69.65, "gamma": 71.03}, "sites": [["Cu", "1a", 0, 0, 0], ["U", "1b", 0, 0, 0.5], ["U", "2i", 0.4535, 0.5423, 0.7696], ["O", "2i", 0.0821, 0.921, 0.7513], ["O", "2i", 0.2331, 0.3259, 0.8598], ["O", "2i", 0.2958, 0.69, 0.465], ["O", "2i", 0.3068, 0.238, 0.3574], ["O", "2i", 0.3136, 0.701, 0.035]]}}, "values": {"formation_energy_eV_per_atom": -2.992, "energy_above_hull_meV_per_atom": 0, "band_gap_eV": 1.65, "gap_is_direct": true, "least_direct_gap_eV": 1.65, "density_g_per_cm3": 7.55, "volume_Å3_per_atom": 14.74, "magnetic_order": "antiferromagnetic", "kind_of_order_is_decided_in_this_method": true, "net_moment_μB_per_formula_unit": 0.0, "formation_energy_with_spin_orbit_eV_per_atom": -3.03, "band_gap_with_spin_orbit_eV": 1.42, "dimensions_of_bonding": 3, "is_polar": false, "nearest_neighbours_Å": {"U–O": 1.8, "Cu–O": 1.96}, "neighbours": {"Cu": "6 O (2 at 1.96, 2 at 1.99 and 2 at 2.40 Å) [CuO₆ octahedron, uneven bonds, angles 84 to 96°]", "U1": "6 O (4 at 1.98 and 2 at 2.31 Å) [UO₆ octahedron, uneven bonds, angles 83 to 97°]", "U2": "7 O (2 at 1.80 to 1.89 and 5 at 2.16 to 2.55 Å, the nearest two 174° apart) [distorted UO₇ pentagonal bipyramid]", "O1": "1 Cu at 1.96 Å and 2 U at 1.98 and 2.46 Å", "O2": "1 U at 1.80 Å and 1 Cu at 2.40 Å", "O3": "3 U (1 at 1.98, 1 at 2.35 and 1 at 2.55 Å)", "O4": "2 U at 1.89 and 2.31 Å (175° apart)", "O5": "1 Cu at 1.99 Å and 2 U at 2.16 and 2.25 Å"}, "shortest_distances_of_other_pairs_Å": {"Cu–U": 3.42, "U–U": 3.55}, "lowest_mixture_of_other_formulas": [{"formula": "UO3", "space_group": "I4/mmm", "share_of_atoms": 0.571, "formation_energy_eV_per_atom": -3.351, "structure_is_from": "our own calculations"}, {"formula": "CuUO4", "space_group": "P2_1/c", "share_of_atoms": 0.429, "formation_energy_eV_per_atom": -2.502, "structure_is_from": "the Materials Project"}], "energy_above_that_mixture_meV_per_atom": -5}, "notes_on_the_results": {"notes": ["The relaxed crystal is itself among the listed phases, one from the Materials Project, and the Materials Project or the COD lists a sample in its space group.", "Occupations of the d shells' natural orbitals, out of 1 for each spin, with U = 3 eV on Cu: Cu, majority 0.99 × 4, 0.98 and minority 0.99 × 3, 0.98, 0.31.", "The electrons with a U may settle in several states, and this is the lowest that a search found in this cell."]}, "run_times": {"relaxation_and_ground_state": ["r²SCAN+U single point, 6 runs (14 atoms, 48 k-points): from 29 s (light settings) to 59 s (spin-polarised) on 4 vCPUs (AMD EPYC), summing to 4.5 min.", "r²SCAN+U single point, 12 runs (spin-polarised): from 16 s (14 atoms, 60 k-points, light settings) to 2.4 min (28 atoms, 112 k-points) on 16 vCPUs, summing to 8.6 min.", "r²SCAN+U search for the lowest filling of the orbitals, 2 runs (spin-polarised, light settings): 21 s (14 atoms, 12 k-points) and 51 s (28 atoms, 8 k-points) on 4 vCPUs (AMD EPYC).", "r²SCAN+U relaxation (14 atoms, 48 k-points, spin-polarised, 8 steps): 96 s on 16 vCPUs (AMD EPYC).", "r²SCAN+U single point with band energies, 4 runs (28 atoms, spin-polarised): from 39 s (18 k-points, bands at 13 k-points) to 3.0 min (112 k-points, bands at 108 k-points) on 16 vCPUs (AMD EPYC), summing to 8.7 min.", "r²SCAN+U+SOC single point with band energies (28 atoms, 18 k-points, bands at 13 k-points): 5.4 min on 16 vCPUs (AMD EPYC).", "r²SCAN+U+SOC single point with band energies (28 atoms, 18 k-points, with a search for the band edges over many further k-points): 31 min on 32 vCPUs (AMD EPYC).", "Together these used 24 vCPU-hours."]}}